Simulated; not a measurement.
{"formula": "ZnMoTeO6", "space_group": "P2_12_12", "property": "Pockels effect", "method": {"name": "r²SCAN perturbation theory for χ⁽²⁾, the Raman tensors and the Born charges, and r²SCAN+rVV10 finite displacements for the vibrations at Γ, in a clamped cell at 0 K and at low optical frequency", "program": "The DFT code, with our own scripts for combining those by Veithen, Gonze and Ghosez's formula", "known_error": "In our tests on ten bulk crystals with gaps over 1.5 eV in r²SCAN, a main entry was typically 16% from the measured one and 0.6 to 1.3 times it, but three or four times off against films of AlN and GaN, and other entries were rougher."}, "notes": ["r is in Voigt's notation, with x, y and z along a, b and c. Symmetry gives the entries that aren't listed, and all change sign in the inverted crystal.", "Each largest value is over all polarisations of the light and directions of the field. The field's sense, which isn't given, is the one that makes r positive, and its parts' signs follow that.", "A field E changes the refractive index n by −n³rE/2.", "A direction in square brackets is a lattice vector's.", "r²SCAN can make the gap of an oxide of Zn far too narrow and the electrons' response too large, as in our tests it made ZnO's d₃₃ three times what Zu et al. (arXiv:2304.14532) measured.", "The values leave out spin–orbit coupling.", "The remaining notes are on the crystal's structure and ground state.", "In a wide-gap oxide of Ti, V, Nb, Ta, Mo or W, the gap in r²SCAN+rVV10 is typically 0 to 15% below the measured edge of absorption, by our tests."], "structure": {"cell": {"a": 5.019, "b": 5.241, "c": 8.812}, "sites": [["Zn", "2a", 0, 0, 0.0237], ["Mo", "2b", 0, 0.5, 0.6892], ["Te", "2b", 0, 0.5, 0.2478], ["O", "4c", 0.1523, 0.2845, 0.5721], ["O", "4c", 0.2238, 0.6745, 0.1072], ["O", "4c", 0.2367, 0.1772, 0.2068]], "relaxed_in": "r²SCAN+rVV10", "starting_structure": "a measured one from the Crystallography Open Database"}, "values": {"largest_r_pm_per_V": 4.45, "largest_n3r_pm_per_V": 40.6, "largest_n3r_over_the_permittivity_along_the_field_pm_per_V": 3.18, "of_the_largest_r": {"light_polarised": "at θ = 45° from z and φ = 0° from x", "field": "along b", "electrons_part_pm_per_V": 1.34, "ions_part_pm_per_V": 3.11, "clamped_permittivity_along_the_field": 22.4, "vibrations_that_give_most": [{"frequency_cm-1": 255, "part_pm_per_V": 0.88, "kinetic_energy": "66% on O, 17% on Te and 11% on Zn"}, {"frequency_cm-1": 141, "part_pm_per_V": 0.71, "kinetic_energy": "48% on O, 24% on Zn and 22% on Te"}, {"frequency_cm-1": 237, "part_pm_per_V": 0.64, "kinetic_energy": "47% on O, 27% on Te and 21% on Zn"}]}, "of_the_largest_n3r_over_the_permittivity": {"light_polarised": "along [110]", "field": "along c", "refractive_index": 2.232, "r_pm_per_V": 2.12, "electrons_part_pm_per_V": 1.03, "ions_part_pm_per_V": 1.1, "clamped_permittivity_along_the_field": 7.43, "vibrations_that_give_most": [{"frequency_cm-1": 134, "part_pm_per_V": 0.98, "kinetic_energy": "44% on Mo, 22% on Te, 22% on O and 12% on Zn"}, {"frequency_cm-1": 328, "part_pm_per_V": 0.26, "kinetic_energy": "97% on O"}]}, "r_pm_per_V": {"r52": -4.45, "r41": -3.31, "r63": -2.12}, "electrons_parts_pm_per_V": {"r52": -1.34, "r41": -1.29, "r63": -1.03}, "ions_parts_pm_per_V": {"r52": -3.11, "r41": -2.03, "r63": -1.1}, "refractive_indices_for_light_polarised": {"along a": 2.206, "along b": 2.256, "along c": 1.972}}, "ground_state": {"method": "r²SCAN+rVV10", "program": "dft", "energy_above_hull_meV_per_atom": 13, "magnetic_order": "none"}, "notes_on_the_results": {"notes": ["The electrons' response keeps r²SCAN's own gap, which is about 3.4 eV on its k-mesh, though a mesh can miss the band edges. The cell is clamped, as above its acoustic resonances, so the part that a piezoelectric strain adds is left out.", "The product n³r is largest for about the same light and field as r."]}, "run_times": {"this_property": ["r²SCAN DFPT Raman tensors and χ⁽²⁾ with their ground state (18 atoms, 18 k-points, 48-point k-mesh for the density and further k-points of its own for the field's response): 70 s on 16 vCPUs (AMD EPYC).", "r²SCAN+rVV10 finite-difference Γ-point phonons with their ground state (18 atoms, 48 k-points): 71 s on 16 vCPUs (AMD EPYC).", "r²SCAN DFPT permittivity and Born charges with their ground state (18 atoms, 48 k-points, further k-points of its own for the field's response): 14 s on 16 vCPUs (AMD EPYC).", "Together these used 41 vCPU-minutes."]}}